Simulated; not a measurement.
{"film": "amorphous Ga–Zn oxide (Ga:Zn = 2:1)", "defect": "one added H", "method": "Plane-wave PAW DFT in VASP 6.6.1, with the potentials In_d, Ga_d_GW, Zn, O and H, at 450 eV, in a periodic amorphous cell of about 72 metal atoms, made self-consistent at the one k-point (¼, ¼, ¼). Each run begins with a rough one in PBEsol, which in a charged cell gives a BRMIX warning, as it starts from neutral atoms. Every run is a single point at a structure that r²SCAN relaxed in our DFT code, in a cell that a learned potential had quenched. A defect's structure is a minimum from a search about one site. It needn't be the lowest there, nor its charge the stable one. The cell has one defect for about 100 O, and a uniform background cancels any charge. Its O are matched to the perfect film's by the least movement, which also names any vacant site, and a distance from the defect is from the nearest of that site and its H. r²SCAN and LAK are meta-GGAs, and HSE06 is a screened hybrid. A quadrupole coupling, as NMR sees it, is C_Q = eQV_zz/h, where V_zz is the largest principal value in size of the electric field gradient at the nucleus, with the atoms at rest and no spin. η is that tensor's asymmetry, from 0 to 1, and near 1 the sign of C_Q means little. Q is 2.85783 for ²H, −25.58 for ¹⁷O, 772 for ¹¹⁵In, 107 for ⁷¹Ga and 122 for ⁶⁷Zn, in mb (Pyykkö, Mol. Phys. 116, 1328, 2018), the last good to 8%. The cores are frozen, so their polarisation is left out. The atoms described are any H, any hydroxyl's O, the nearest metal to any H on metal and, where electrons are trapped, the nearby metal or pair of metals whose spheres gain most s electrons in r²SCAN. Beside an H, those must also match the metals that hold the electrons in our DFT code. If that leaves no O or no metal, the most changed one is added, which is that within 4 Å whose 1s level the defect moves most, up or down. In, Ga and Zn count as bonded to O within 2.65, 2.35 and 2.5 Å, and to H within 2.45, 2.2 and 2.25, and H to O within 1.3.", "film's_making": "The film is modelled by 8 cubic, periodic and stoichiometric cells of 168 atoms, with no surface and no hydrogen of their own. A learned potential cooled each from a melt, at 10 K/ps from 1,900 to 700 K, at no pressure. r²SCAN relaxed the cells to zero pressure, though a cube keeps a shear stress of about 1 GPa, and aged them: it put a vacancy (neutral, and +2) or a proton at each O, or a hydride beside each metal atom, relaxed, undid that and relaxed again, and kept any form that was over 0.04 eV lower with no O–O or metal–metal bond. A wider search can still find lower ones. A sputtered or ALD film isn't made so, and its structure may differ.", "known_errors": "Against PySCF's r²SCAN with all electrons in 11 small molecules, the gradients at In, Ga and Zn were on average 10 to 12% too small with the usual potentials, and 2 to 4% with semicore ones, which free the next s and p shells. With either they were about 4% too small at O, and 3% too large at H. In four cells of amorphous InGaZnO₄, semicore potentials raised In's by 10%, Ga's by 9% and Zn's by 4%. No value here is corrected for that. In five defects' cells with the usual potentials, a cutoff of 600 eV or four k-points moved an element's in r²SCAN by under 1% on average. No larger cell was tried, and no second code has repeated a film.", "lab_check": "Against seven measured couplings of Zn, Ga and O in crystalline oxides and hydroxides, r²SCAN's median miss was 20%, which misses our bar of 15%, LAK's 20% and HSE06's 18%. r²SCAN's were 20 to 26% too small at three Ga, 43% at the one Zn, and up to 17% too large at three O. With semicore potentials, which we tried afterwards, its median miss was 18%. We found none at In or H, or in a film.", "series": "Quadrupole couplings: added H atoms in amorphous Ga–Zn oxide (Ga:Zn = 2:1)", "cell": {"name": "cell 8, site 77", "atoms_with_no_defect": "Ga48 Zn24 O96", "side_Å": 12.94, "film's_density_g/cm³": 5.08}, "charge": "−1", "hydrogen_is": "H on metal", "atoms_within_4_Å_of_the_defect_or_described_below,_by_their_numbers_in_this_cell,_xyz_in_Å": "H 168: 0.00 0.00 0.00; Zn 59: 1.22 0.86 -0.85; Zn 54: 0.29 -0.87 1.47; Ga 22: -1.60 1.31 -1.40; O 77: -2.29 1.28 0.38; O 125: 2.35 1.53 0.54; O 131: -1.51 -1.47 1.92; O 162: -1.80 -0.30 -2.22; O 165: 0.05 2.13 -1.93; O 90: 2.30 -0.57 -1.67; O 159: 2.05 -1.65 1.28; Ga 3: -2.47 0.11 1.88; O 93: 0.77 0.08 3.09; Ga 15: 2.65 -1.89 -0.41; O 145: -1.34 -2.92 -1.13; Zn 51: 2.14 1.22 2.47; Ga 7: -2.71 -1.77 -1.56; Zn 67: 0.23 -3.14 -2.24; O 141: 1.73 -3.37 -1.01; O 87: -1.84 0.97 3.41", "about_this_form": ["This form came from a search for H on metal, which usually isn't the lowest at this charge: in r²SCAN a hydroxyl beside a metal–metal bond is often lower.", "The film doesn't go back once this defect is undone, so its changes include a lasting rearrangement."], "nuclei": [{"nucleus": "²H of atom 168", "is": "an H on metal", "neighbours_(and_how_many_O_each_metal_has)": "Zn at 1.72 Å (3 O), Zn at 1.73 Å (3 O); nearest O at 2.65 and 2.85 Å", "C_Q_MHz": {"r²SCAN": 0.05, "LAK": 0.052, "HSE06": 0.053}, "η": {"r²SCAN": 0.59, "LAK": 0.6, "HSE06": 0.57}}, {"nucleus": "¹⁷O of atom 77", "is": "the most changed O within 4 Å", "neighbours_(and_how_many_O_each_metal_has)": "Ga at 1.88 Å (4 O), Ga at 1.91 Å (4 O), Ga at 1.91 Å (4 O)", "from_the_defect_Å": 2.65, "in_the_perfect_film": "Ga at 1.86 Å (4 O), Ga at 1.87 Å (4 O), Zn at 2.09 Å (4 O)", "moved_from_there_Å": 1.7, "in_the_perfect_film_in_r²SCAN": {"C_Q_MHz": 5.63, "η": 0.79}, "C_Q_MHz": {"r²SCAN": 6.39, "LAK": 5.97, "HSE06": 6.61}, "η": {"r²SCAN": 0.31, "LAK": 0.31, "HSE06": 0.31}}, {"nucleus": "⁶⁷Zn of atom 59", "is": "the nearest metal to an H on metal", "neighbours": "O at 1.90, 1.98 and 2.04 Å; H at 1.72 Å; nearest metal Ga at 2.91 Å", "from_the_defect_Å": 1.72, "in_the_perfect_film": "O at 1.88, 2.00, 2.02 and 2.09 Å; nearest metal Ga at 2.72 Å", "moved_from_there_Å": 0.16, "in_the_perfect_film_in_r²SCAN": {"C_Q_MHz": 22.6, "η": 0.79}, "C_Q_MHz": {"r²SCAN": 13.6, "LAK": 13.3, "HSE06": 13.3}, "η": {"r²SCAN": 0.74, "LAK": 0.75, "HSE06": 0.79}}], "other_atoms_within_4_Å": {"columns": "the atom (and its neighbours), its distance from the defect in Å, C_Q in MHz in the perfect film in r²SCAN, the same here in r²SCAN, LAK and HSE06, and η here in r²SCAN", "rows": ["Zn 54 (3 O and 1 H, was 3 O) 1.73 49.8 20.8 21.0 21.2 0.50", "Ga 22 (4 O) 2.50 18.6 -12.5 -12.6 -12.9 0.76", "O 125 (GaZn2) 2.85 4.91 4.94 4.50 5.15 0.19", "O 131 (Ga2Zn) 2.85 5.57 5.73 5.49 5.86 0.41", "O 162 (Ga2Zn) 2.87 5.95 6.12 5.74 6.29 0.41", "O 165 (Ga2Zn) 2.88 6.23 6.45 6.08 6.64 0.93", "O 90 (Ga2Zn) 2.90 5.92 5.61 5.22 5.80 0.28", "O 159 (Ga2Zn) 2.93 5.71 5.40 5.05 5.57 0.38", "Ga 3 (4 O) 3.10 18.2 -17.2 -17.1 -18.0 0.50", "O 93 (GaZn2) 3.19 4.99 4.70 4.35 4.87 0.80", "Ga 15 (4 O) 3.28 -7.6 5.4 5.4 5.8 0.87", "O 145 (Ga2Zn) 3.41 5.27 5.46 5.01 5.64 0.17", "Zn 51 (4 O) 3.49 -14.2 -13.7 -14.0 -14.4 0.97", "Ga 7 (4 O) 3.59 -5.3 -6.5 -6.5 -6.9 0.58", "Zn 67 (4 O) 3.86 -11.0 -10.3 -10.5 -10.7 0.97", "O 141 (Ga2Zn) 3.92 5.58 5.57 5.17 5.76 0.32", "O 87 (Ga3) 3.99 -5.44 5.20 4.73 5.43 0.76"]}, "run_times": ["r²SCAN ground state, with core levels and field gradients, in VASP, 2 runs (168 to 169 atoms): 479 to 736 s each on 16 vCPUs (AMD EPYC, Intel Xeon).", "LAK ground state, with core levels and field gradients, in VASP (169 atoms): 575 s on 16 vCPUs (Intel Xeon).", "HSE06 ground state, with core levels and field gradients, in VASP (169 atoms): 3,256 s on 16 vCPUs (Intel Xeon)."]}